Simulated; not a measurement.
{"formula": "Tl2CuMnS4", "space_group": "Fddd", "property": "magnetic ground state among collinear orders", "method": {"name": "r²SCAN", "program": "dft", "known_error": "On insulators without a U in our tests, it told rightly whether a magnet has a net moment or is an antiferromagnet in 124 of 135, missed measured ordered moments by 0.4 μB on average, and gave an order to 9 of 22 that really have none. Its competing phases and elements may have used any of our builds. Put on one zero, their energies agreed within 0.13 meV per atom in nine of ten, but about one magnetic run in fifty ended in another state."}, "notes": ["The moments are spins alone, and a site's is that within a sphere whose radius is about 0.4 of its atom's shortest bond.", "The values with spin–orbit coupling rest on a further run, with no atom moved and the spins started along c. All the others leave it out."], "caution": "Some of these results are doubtful; see the notes after them.", "structure": {"origin_choice": 2, "cell": {"a": 5.445, "b": 13.229, "c": 21.56}, "sites": [["Tl", "16g", 0.125, 0.125, 0.4438], ["Cu", "8a", 0.125, 0.125, 0.125], ["Mn", "8b", 0.125, 0.125, 0.625], ["S", "32h", 0.101, 0.2824, 0.9318]], "relaxed_in": "r²SCAN", "starting_structure": "a calculated one, made by putting other elements into a structure from the Materials Project or the Crystallography Open Database and relaxing it with the learned potential PET-OMat"}, "values": {"magnetic_order": "antiferromagnetic", "kind_of_order_is_decided_in_this_method": true, "net_moment_μB_per_formula_unit": 0.0, "site_moments_μB": {"Cu": [0.04, -0.04], "Mn": [1.97, -1.97]}, "with_spin_orbit": {"sizes_of_spin_moments_μB": {"Mn": 1.97}}, "without_it_on_the_same_k_points": {"sizes_of_spin_moments_μB": {"Mn": 1.97}}, "list_of_orders": [{"order": "the ground state's order (spins opposed in none of the Mn–Mn pairs at 5.44 Å, all at 6.47 Å and none at 7.15 Å)", "energy_meV_per_magnetic_atom": -2.2}, {"order": "spins opposed in all of the Mn–Mn pairs at 5.44 Å, 3/4 at 6.47 Å and half at 7.15 Å", "energy_meV_per_magnetic_atom": -1.3}, {"order": "spins opposed in none of the Mn–Mn pairs at 5.44 Å, half at 6.47 Å and all at 7.15 Å", "energy_meV_per_magnetic_atom": -0.8}, {"order": "spins opposed in none of the Mn–Mn pairs at 5.44 Å, half at 6.47 Å and none at 7.15 Å", "energy_meV_per_magnetic_atom": -0.7}, {"order": "parallel spins", "energy_meV_per_magnetic_atom": 0}]}, "ground_state": {"method": "r²SCAN", "program": "dft", "energy_above_hull_meV_per_atom": 54}, "notes_on_the_results": {"notes": ["By their coarse meshes of k-points, the list's energies can be several meV off.", "Spins are parallel out to 5.45 Å, and opposed in all of the Mn–Mn pairs at 6.47 Å and in none at 7.15 Å. The spins form alternating (001) layers, 5.4 Å apart.", "This is the lowest state found from 12 collinear starts. The list's distances and energies, per Mn, are from rougher runs with fewer k-points, on the structure relaxed from parallel spins. With the two compared states relaxed and with the full k-points, this state lies 2.5 meV per Mn below parallel spins. The list leaves out further states, from +4.0 up. In the list, the state at 0 is a metal.", "Without a U, the gap in r²SCAN of a compound with moments on an open d shell can be several times too narrow."]}}